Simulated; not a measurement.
{"formula": "Pd(IO3)2", "space_group": "Pbca", "property": "point defect", "of": {"defect": "Pd vacancy"}, "method": {"name": "r²SCAN+rVV10 supercell at one k-point, searched from several starting structures in PBEsol, corrected for its size, and set against HSE06's band edges", "program": "VASP 6.6.1, with our DFT code for the band edges and the permittivity, and pydefect 0.10.1 for the correction"}, "notes": ["Charges from +2 to −2 were calculated, in a supercell of 144 atoms whose images lie 11.9 Å apart. There, at one mean-value k-point, away from Γ, VASP relaxed 25 defect structures with PBEsol, and then, with r²SCAN+rVV10, the best at each charge that the defect held. A relaxation stops, often at its first step in the second functional, once it is predicted to gain under 4 meV more in the first or 8 meV in the second, and that gain is counted. One that runs out of steps may have up to 50 meV left. The size correction (after Kumagai and Oba) uses a static permittivity of 8.5 to 9.7 by axis.", "At a charge of 0 or above, the vacancy's holes can bond the anions around it in many ways. So further starting structures brought those anions together, or moved one towards the empty site. The most promising new structures, if any, were also relaxed in r²SCAN+rVV10, and count where it finds them clearly lower. A still lower one isn't ruled out.", "Only the nearest neighbours are listed, so longer bonds may be left out. In such a compound of Pd, HSE06's gap may be too wide as well as too narrow, and the levels' depths err with it. The edges' error also passes into the formation energies of charged states, and of those with a shallow or localised carrier.", "The remaining notes are on the crystal's structure and ground state.", "In our tests on compounds of Rh, Ir, Pd, Pt or Au with oxygen or a halogen, the gap in r²SCAN+rVV10 was typically 30 to 50% narrower than HSE06's, which may itself be too wide."], "caution": "Some of these results are doubtful; see the notes after them.", "structure": {"cell": {"a": 5.858, "b": 5.947, "c": 14.876}, "sites": [["Pd", "4a", 0, 0, 0], ["I", "8c", 0.0355, 0.076, 0.3482], ["O", "8c", 0.1178, 0.6764, 0.6054], ["O", "8c", 0.1849, -0.0138, 0.4495], ["O", "8c", 0.2429, 0.7216, 0.2853]], "relaxed_in": "r²SCAN+rVV10", "starting_structure": "a measured one from the Crystallography Open Database"}, "values": {"host_band_gap_eV": 2.85, "stable_charges": null, "transition_levels": [{"charges": "-1/-2", "above_valence_band_eV": null, "below_conduction_band_eV": null}], "formation_energy_with_fermi_level_at_valence_band_top_eV": {"+2": 2.12, "0": 2.55, "-1": null, "-2": 4.14}, "formation_energy_with_fermi_level_in_mid_gap_eV": 1.29, "growth_for_these_energies": {"chemical_potentials_from_elements_at_0_K_eV": {"Pd": -0.91}, "in_equilibrium_with": ["the phases into which the crystal would decompose, in its place", "solid I₂O₅ from the Materials Project", "solid PdO from the Materials Project", "solid Pd₂O₃ from OQMD"]}}, "ground_state": {"method": "r²SCAN+rVV10", "program": "our DFT code", "energy_above_hull_meV_per_atom": 7, "magnetic_order": "none"}, "notes_on_the_results": {"notes": ["Aligned by the mean electrostatic potential, HSE06's valence-band top lies 0.93 eV below r²SCAN+rVV10's, and its conduction-band bottom 0.60 eV above r²SCAN+rVV10's, whose gap is 1.33 eV with the supercell's settings. These values leave out spin–orbit coupling, which narrows the ground state's gap by 0.04 eV. Unless it is said below, a deep level stays put while those edges move, so its depth changes by that edge's shift.", "The level (−1/−2) isn't settled: at a charge of −1, the search for a trapped hole found only one that has at most a quarter of its orbital on any one atom, and whose depth this method can't give. Such a carrier can still be a small polaron that one atom shares with its neighbours. By r²SCAN or r²SCAN+rVV10, with the self-interaction taken out, most that we examined had over two thirds of their orbital on seven atoms. Whatever that state's energy, the charges 0 and −2 cross 0.80 eV above the valence-band top and 2.06 eV below the conduction-band bottom.", "At a charge of −2, its 4 nearest O (at first 2.00 Å away) move by under 0.05 Å on average. At a charge of 0, one O atom nearby moves 1.0 Å, and then has 1 O at 1.44 Å, while one other O atom moves 0.5 Å. At a charge of +2, one O atom nearby moves 1.0 Å, and then has 1 O at 1.45 Å, while 3 other O atoms move 0.5 to 1.0 Å, and 4 atoms have between them formed 2 O–O bonds of 1.44 Å.", "By these energies the crystal can't form from I₂ and O₂ at 1000 K and 1 bar (−1.06 eV for I and −1.10 eV for O), so, of the growths that its competing phases allow, the one that needs the least of those gases is taken, whether or not it is the best. These energies put the crystal 7 meV per atom above its competing phases of other formulas, which is within the functional's error, so it is taken as level with them, which narrows the chemical potentials' range or fixes them.", "These further numbers aren't settled. A state at a charge of −1 isn't counted, since a carrier might trap itself more deeply. If it is counted, then by r²SCAN+rVV10's own states, at +2, +1, 0, −1 and −2, the metastable (−1/−2) lies 0.36 eV above the valence-band top. A carrier in a wide orbital is counted from its band edge there, and moves with it from r²SCAN to HSE06. The energy of a hole in a wide orbital depends on the cell. At its one k-point, the perfect crystal's highest filled level lies 0.04 eV below the valence-band top. At a charge of −1 the search for a trapped hole found one that is bound by 0.82 eV, but only 22% of it lies on its leading atom. The distortion that traps the hole costs 0.19 eV, so that its light would peak at 1.84 eV.", "Whether a charge more positive than −1 is stable isn't known, since that turns on an energy that this method can't give.", "These numbers aren't settled, and are only for information. The charges that came out stable are +2, 0 and −2. With the Fermi level at the valence-band top, the formation energy came out at 4.46 eV at a charge of +1 and 3.89 eV or less at −1. A bound isn't a run's energy, but that of the next charge with a weakly bound carrier added. Counted from the valence-band top, the runs put the level (+2/0) at 0.21 eV and the level (0/−2) at 0.80 eV.", "With the Fermi level less than 0.78 eV below the conduction-band bottom its energy is below zero, so it would form until it had pushed the Fermi level back."], "on_the_method": {"known_error": "This sort of defect wasn't checked systematically, but donors' levels deeper than 0.1 eV were 0.4 eV from measured ones on average, and anion vacancies' 0.6 eV; formation energies were 0.5 eV off for Schottky and Frenkel pairs, nearly all in halides, and a like calculation of neutral oxygen vacancies was 0.8 eV off."}}, "run_times": {"this_property": ["Our DFT code, r²SCAN single point (36 atoms, 18 k-points): 19 s on 4 vCPUs (AMD EPYC).", "Our DFT code, r²SCAN single point (36 atoms, 80 k-points): 33 s on 16 vCPUs (Intel Xeon).", "Our DFT code, r²SCAN single point with band energies, 3 runs (36 atoms, 18 k-points): from 10 s (bands at 10 k-points) to 27 s (bands at 50 k-points) on 16 vCPUs, summing to 51 s.", "Our DFT code, HSE06 single point with band energies (36 atoms, 36 k-points, bands at 4 k-points): 7.5 min on 32 vCPUs (Intel Xeon).", "Our DFT code, r²SCAN single point with band energies (36 atoms, 36 k-points, bands at 4 k-points): 29 s on 16 vCPUs (Intel Xeon).", "Our DFT code, r²SCAN DFPT Γ-point phonons, permittivity and Born charges with their ground state (36 atoms, 32 k-points, further k-points of its own for the field's response): 3.0 min on 16 vCPUs (AMD EPYC).", "pydefect, finite-size charge corrections, 28 runs: 2 to 9 s each on 4 vCPUs, summing to 87 s.", "Its runs, timed or not, include those on the perfect crystal, and any on an element, but not those behind its hull of competing phases."]}}